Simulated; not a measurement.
{"formula": "BaSr3Bi2O", "space_group": "I4mm", "property": "piezoelectric response", "method": {"name": "r²SCAN+rVV10, from the Berry phases and stresses of strained cells, the Born charges and the vibrations at Γ, at 0 K, with the response to a field in r²SCAN", "program": "dft", "known_error": "In our tests of r²SCAN on three crystals like wurtzite, d₃₃ was 2 to 20% from the measured one, and a soft crystal's coefficients, or those whose electrons' and atoms' parts largely cancel, can be much further off."}, "notes": ["The coefficients are the independent ones of one domain, in Voigt's notation, with x along a and y in the plane of a and b. e is for a held strain, and d for a free crystal. Both change sign in the inverted crystal.", "The remaining notes are on the crystal's structure and ground state.", "The ground state's two gaps alone don't show whether spin–orbit coupling has inverted the bands.", "Without spin–orbit coupling, the gap in r²SCAN+rVV10 of a compound of Pb, Bi or Po can be far wider than the real one, as it is in PbTe and Bi₂Te₃.", "With spin–orbit coupling a gap in r²SCAN+rVV10 is usually too narrow, unless the bands are inverted, so it needn't be nearer the real one than the gap without."], "caution": "Some of these results are doubtful; see the notes after them.", "values": {"largest_longitudinal_e_C_per_m2": 1.04, "largest_longitudinal_d_pC_per_N": 22.6, "largest_shear_d_pC_per_N": 22.5, "size_of_hydrostatic_d_pC_per_N": 11.8, "largest_longitudinal_g_mV_m_per_N": 131, "largest_thickness_coupling_k2_percent": 11.5, "largest_shear_thickness_coupling_k2_percent": 6.8, "largest_clamped_film_e31f_C_per_m2": 0.49, "largest_harvesting_figure_GPa": 1.4, "e_C_per_m2": {"e15": 0.1, "e31": 0.1, "e33": -1.04}, "d_pC_per_N": {"d15": 4.7, "d31": 5.4, "d33": -22.6}, "elastic_constants_GPa": {"C11": 81.6, "C12": 24.5, "C13": 20.9, "C33": 56.0, "C44": 21.1, "C66": 38.2}}, "structure": {"cell": {"a": 5.041, "c": 17.966}, "sites": [["Ba", "2a", 0, 0, 0], ["Sr", "2a", 0, 0, 0.3346], ["Sr", "4b", 0, 0.5, 0.1768], ["Bi", "2a", 0, 0, 0.5391], ["Bi", "2a", 0, 0, 0.8094], ["O", "2a", 0, 0, 0.1913]], "relaxed_in": "r²SCAN+rVV10", "starting_structure": "a calculated one, made by putting other elements into a structure from the Materials Project or the Crystallography Open Database and relaxing it with the learned potential PET-OMat"}, "ground_state": {"method": "r²SCAN+rVV10", "program": "dft", "energy_above_hull_meV_per_atom": 0, "magnetic_order": "none"}, "notes_on_the_results": {"notes": ["The longitudinal e is largest in size along c, at −1.04 C/m². Of that, +0.06 comes from the electrons with the atoms held, and −1.10 from the atoms' shifts, to which the vibration at 75 cm⁻¹ (66% Bi and 31% Ba, by kinetic energy) gives −0.57.", "A plate's most nearly longitudinal thickness vibration has a coupling k² of up to 11.5%, with the plate's normal along c. Along it, the static permittivity with the cell held is 16.6, and the stiffness against stretching is 56 GPa. A shear thickness vibration's k² is up to 6.8%, with the normal along (x, y, z) = (0.56, 0.00, 0.83). Its motion is along (x, y, z) = (0.78, 0.00, −0.63), with an e of 0.50 C/m² in size and a stiffness at zero field of 22.9 GPa. The static permittivity along that normal is 17.1.", "In a film that its substrate holds in the plane, the transverse coefficient e₃₁,f, which is the charge on its faces for a stretch in the plane, is up to 0.49 C/m² in size, with the film's normal along c. With that normal, e₃₁,f is +0.49 C/m² for any stretch in the plane. Of the +0.49, −0.05 comes from the electrons with the atoms held, and +0.54 from the atoms' shifts. The harvesting figure e₃₁,f²/ε is up to 1.4 GPa, with the normal along c, where the film's relative permittivity is 18.8.", "In size, the largest longitudinal d is 22.6 pC/N, along c. The largest voltage coefficient g of a plate with electrodes on its faces, which is d over the free crystal's permittivity, both along its normal, is 131 mV m/N, along c. The largest shear coefficient of any cut is 22.5 pC/N in size, with the field along any direction 34° from c, and the shear in a plane that contains the field. The hydrostatic coefficient, which is the polarisation that an equal pressure on all sides gives, is 11.8 pC/N in size. For a field along the polar axis, in whichever sense gives the larger result, the least of the three principal strain coefficients is −5.4 pC/N.", "Spin–orbit coupling more than halves the gap in r²SCAN+rVV10, so these values, which leave it out, may be far off."]}, "run_times": {"this_property": ["r²SCAN+rVV10 finite-difference Γ-point phonons with their ground state (7 atoms, 100 k-points): 39 s on 16 vCPUs (Intel Xeon).", "r²SCAN DFPT permittivity and Born charges with their ground state (7 atoms, 100 k-points, 1,600-point k-mesh for the density and further k-points of its own for the field's response): 66 s on 16 vCPUs (Intel Xeon 6975P-C).", "r²SCAN+rVV10 single point with Berry-phase polarisation, 3 runs (7 atoms, 7×7×7 k-mesh): 17 to 27 s each on 4 vCPUs, summing to 62 s.", "r²SCAN+rVV10 single point with Berry-phase polarisation, 2 runs (7 atoms, 7×7×7 k-mesh): 10 to 12 s each on 16 vCPUs (AMD EPYC).", "Together these used 38 vCPU-minutes."]}}